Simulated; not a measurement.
{"formula": "RbAg(SeO4)2", "space_group": "C2/m", "property": "refractive index and optical absorption", "method": {"name": "r²SCAN by independent particles, moved to HSE06's gap, without excitons, local fields, phonons or spin–orbit coupling", "program": "dft", "known_error": "In our tests on 54 crystals with direct gaps over 1.2 eV, it missed the refractive index measured below the gap by 3% on average, while Abbe numbers were about a quarter too high, and absorption near the edge was often only half the measured."}, "notes": ["Local fields, which are strong in a molecule or a molecular ion, would lower the index most along its bonds, and can halve the birefringence.", "The onsets share the error of HSE06's gap. In our one test on a compound with trivalent Cu, Ag or Au, the mixed-valent AgO, HSE06's gap was a few tenths of an eV narrower than the measured one, though it often overstates other metals' gaps between d levels.", "Coordinates of k are in the reciprocal axes of the conventional cell.", "The remaining notes are on the crystal's structure and ground state.", "In our tests on oxides and fluorides of Cu or Ag that is beyond divalent, the gap in r²SCAN was typically 45 to 65% narrower than HSE06's, which may itself be too wide."], "structure": {"cell": {"a": 10.591, "b": 5.315, "c": 7.467, "beta": 116.18}, "sites": [["Rb", "2a", 0, 0, 0], ["Ag", "2d", 0, 0.5, 0.5], ["Se", "4i", 0.1998, 0, 0.6551], ["O", "4i", 0.1771, 0, 0.4271], ["O", "4i", 0.3595, 0, 0.828], ["O", "8j", 0.1178, 0.2472, 0.7057]], "relaxed_in": "r²SCAN", "starting_structure": "a calculated one from the Alexandria database"}, "values": {"refractive_index_at_long_wavelengths": 2.02, "electronic_permittivity": 4.09, "refractive_index_at_589_nm": 2.35, "refractive_index_at_589_nm_by_polarisation": {"at 20° from c": 1.76, "along b": 2.52, "at 46° from a": 2.66}, "birefringence_at_long_wavelengths": 0.451, "birefringence_at_589_nm": 0.902, "abbe_number": null, "onset_of_direct_absorption_at_1_per_μm_eV": 2.18, "onset_above_band_gap_eV": 0.05, "onset_of_direct_absorption_at_10_per_μm_eV": 2.41, "direct_absorption_at_589_nm_per_μm": 0, "efficiency_of_an_ideal_solar_cell_0.5_μm_thick_by_direct_absorption_percent": 17.7}, "ground_state": {"method": "r²SCAN", "program": "dft", "energy_above_hull_meV_per_atom": 36, "magnetic_order": "none"}, "notes_on_the_results": {"notes": ["Every transition is moved up by 1.06 eV, which makes the least direct gap 2.18 eV, as in HSE06. The band gap in HSE06 is 2.13 eV, and without phonons nothing is absorbed between the two.", "The transition across r²SCAN's least direct gap, at a point near k = (0.01, 0.5, −0.47), is weak: its Kane energy 2|p|²/m is 0.01 eV, as a mean over polarisations. The first transition at that point whose mean Kane energy is 1 eV or more lies 2.40 eV higher.", "Some polarisation reaches 1 per μm at 2.18 eV, and at 3.19 eV all of them do, a spread of 1.01 eV. The first polarisation lies nearly perpendicular to the bc plane and the last at 12° from c, 87° apart.", "Up to 9 eV, the mean ε₂, smoothed by 0.1 eV, has peaks of 3.4 at 3.3 eV, 3.2 at 4.5 eV and 2.0 at 7.9 eV.", "The mean index rises by 0.2930 from 656 to 486 nm, for an Abbe number of 4.6, which doesn't count, since the crystal absorbs at or near those wavelengths.", "Sunlight (AM1.5G) offers 11.9 mA/cm² above the band gap of 2.13 eV, of which a film 500 nm thick on a mirror, with no reflection at its front, absorbs 10.5. With only the radiative loss of a perfect absorber with that gap, a film's efficiency would be 17.7%.", "In hindsight, the test on AgO probably shows no error of HSE06's."]}, "run_times": {"this_property": ["HSE06 single point with band energies (12 atoms, 100 k-points, bands at 6 k-points): 13 s on 16 vCPUs (AMD EPYC).", "r²SCAN single point with independent-particle optics (12 atoms, 100 k-points, 94 bands, k·p interpolation between the k-points): 49 s on 4 vCPUs (Intel Xeon).", "r²SCAN single point with independent-particle optics (12 atoms, 100 k-points, 1 k-point for the optics, 17 empty bands): 38 s on 4 vCPUs (Intel Xeon).", "Together these used 9.3 vCPU-minutes."]}}